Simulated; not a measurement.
{"formula": "UAu2Al", "space_group": "Pnma", "property": "surface energy and work function", "of": {"face": "(1 0 0)", "termination": "2 Au, with Al at 0.54 Å beneath it as cut"}, "method": {"name": "r²SCAN on a slab", "program": "dft", "known_error": "In our r²SCAN tests on four faces of Fe and Ni, work functions were 0.25 to 1.0 eV too low, and Fe's mean surface energy matched measurement; other magnets' are untested."}, "notes": ["The slab was started in the crystal's magnetic order, and no other was tried at the face.", "Its f electrons can settle in other orbitals than the crystal's, which isn't checked directly. In our tests that moved a metal's surface energy by about 0.1 J/m², and made an oxide's far too high.", "The surface stress is rough: in our test on one face of a metal, it went from 0.8 to 1.9 N/m with the mesh and the thickness.", "The moments are sizes, for each element's outermost atoms, however deep those lie. Each is within a sphere whose radius is about 0.4 of its atom's shortest bond, so a change in that bond at the face changes the value by that alone.", "The cut breaks 10.2 Au–Al (2.62 Å), 10.2 Au–Au (3.16 Å), 10.2 U–Au (3.06 Å) and 5.1 U–Al (3.31 Å) bonds per nm², for the two new faces together.", "The slab is bare and stoichiometric. A learned potential (PET-OMat) chose its cut and starting positions, from which r²SCAN relaxed it. A reconstruction may have been missed, and no other thickness was tried.", "The values leave out spin–orbit coupling.", "The remaining notes are on the crystal's structure and ground state.", "A partly filled 5f shell has several states in r²SCAN, and a calculation can end in one that is up to 0.1 eV per atom above the lowest, with another gap and another ranking of the magnetic orders. In our tests, r²SCAN's volumes for metals with moments on uranium ran from 4% too small to 7% too large.", "DFT can miss strong correlation in the 5f bands of uranium, so the real states at the Fermi level may be quite different.", "r²SCAN can give a metal moments that are too large, or that the real one lacks, and can choose the wrong order."], "caution": "Some of these results are doubtful; see the notes after them.", "structure": {"cell": {"a": 8.456, "b": 6.94, "c": 5.632}, "sites": [["U", "4c", 0.0589, 0.25, 0.1559], ["Au", "8d", 0.1732, 0.0449, 0.6257], ["Al", "4c", 0.3901, 0.25, 0.8428]], "relaxed_in": "r²SCAN", "starting_structure": "a calculated one from the Materials Project", "slab": {"atoms": 32, "thickness_A": 16.9, "surface_cell": {"a": 5.63, "b": 6.94, "gamma": 90.0}}}, "values": {"surface_energy_J_per_m2": 1.27, "work_function_eV": 4.33, "tensile_surface_stress_averaged_over_directions_N_per_m": 1.6, "outer_atoms_move_out_from_slab_middle_A": {"Au": -0.18}, "moment_within_spheres_of_topmost_atoms_μB": {"U": 2.85}, "their_moment_within_spheres_in_the_crystal_μB": {"U": 2.56}}, "ground_state": {"method": "r²SCAN", "program": "dft", "energy_above_hull_meV_per_atom": 44, "magnetic_order": "antiferromagnetic"}, "notes_on_the_results": {"notes": ["Those differ slightly, which adds to the error of any difference between the runs, and can by itself fail a check.", "The final run, on a finer mesh than the relaxation's, leaves forces of up to 0.08 eV/Å, so the moves are rough.", "Another cut of this face gives 1.29 J/m².", "The remaining notes are on the crystal's structure and ground state.", "The ground state's moments on uranium are the spins alone, without the orbital moments that spin–orbit coupling brings. The real moments on uranium, and their order, may be quite different, and in many such metals they vanish."]}, "run_times": {"this_property": ["The learned potential PET-OMat, first guess at the structure, which DFT may not use (16 atoms): 11 s on 4 vCPUs (Intel Xeon).", "The learned potential PET-OMat, screening and relaxations of candidate slabs, 3 runs (at most 96 atoms): from 44 s (1 face) to 3.1 min (12 faces) on 16 vCPUs, summing to 5.0 min.", "r²SCAN relaxation in a fixed cell, with its SCF unconverged (32 atoms, 30 k-points, spin-polarised, cell with vacuum, 3 steps): 22 min on 16 vCPUs (Intel Xeon).", "r²SCAN relaxation in a fixed cell (32 atoms, 30 k-points, spin-polarised, cell with vacuum, 6 steps): 37 min on 32 vCPUs (AMD EPYC).", "r²SCAN relaxation in a fixed cell (32 atoms, 42 k-points, spin-polarised, cell with vacuum, 5 steps): 32 min on 16 vCPUs (Intel Xeon).", "r²SCAN single point, with its SCF unconverged, 2 runs (32 atoms, spin-polarised, cell with vacuum): 14 min (56 k-points) and 27 min (80 k-points) on 16 vCPUs (AMD EPYC).", "r²SCAN single point, 2 runs (32 atoms, spin-polarised, cell with vacuum): 33 min (56 k-points) and 59 min (80 k-points) on 32 vCPUs (Intel Xeon).", "r²SCAN single point, 6 runs (spin-polarised): from 81 s (16 atoms, 640 k-points) to 11 min (32 atoms, 70 k-points, cell with vacuum) on 16 vCPUs, summing to 25 min.", "r²SCAN relaxation in a fixed cell, 3 runs (32 atoms, spin-polarised, cell with vacuum): from 3.0 min (42 k-points, 5 steps) to 27 min (35 k-points, 15 steps) on 16 vCPUs, summing to 38 min.", "Together these used 112 vCPU-hours.", "These runs were for 5 cuts of its faces together."]}}